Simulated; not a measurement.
{"formula": "NaInO2", "space_group": "R-3m", "property": "relaxed structure and ground state", "method": {"name": "AM05", "program": "VASP 6.6.1", "in_general": "The crystal is relaxed with density functional theory in VASP, a plane-wave PAW code, using AM05, a GGA functional, with spin. DFT starts from a learned potential's guess (PET-MAD or PET-OMat) where that lies near the starting structure, and from the starting structure too where the guess goes far. A few collinear magnetic orders are tried wherever a moment survives, and the relaxation keeps the starting symmetry unless such an order lowers it. All this is at 0 K, for perfectly ordered crystals, without zero-point energy, spin–orbit coupling, a Hubbard U or long-range dispersion forces. VASP gives the energies, forces and stresses, and our own optimiser moves the atoms and the cell, with the stress corrected for the finite cutoff."}, "structure": {"cell": {"a": 3.246, "c": 16.491}, "sites": [["Na", "3a", 0, 0, 0], ["In", "3b", 0, 0, 0.5], ["O", "6c", 0, 0, 0.2375]], "relaxed_in": "AM05", "starting_structure": "a calculated one from the Materials Project", "before_relaxation": {"space_group": "R-3m", "cell": {"a": 3.246, "c": 16.278}, "sites": [["Na", "3a", 0, 0, 0], ["In", "3b", 0, 0, 0.5], ["O", "6c", 0, 0, 0.2384]]}}, "values": {"volume_Å3_per_atom": 12.54, "density_g_per_cm3": 5.62, "band_gap_eV": 2.08, "least_direct_gap_eV": 2.15, "magnetic_order": "none"}, "notes_on_the_results": {"notes": ["Relaxed NaInO₂: space group R-3m, 4 atoms in the primitive cell, 12.54 Å³ per atom, 5.62 g/cm³", "Neighbours: Na has 6 O at 2.45 Å [NaO₆ octahedron, angles 83 to 97°]. In has 6 O at 2.21 Å [InO₆ octahedron, angles 85 to 95°]. O has 3 In at 2.21 Å and 3 Na at 2.45 Å. The shortest Na–Na distance is 3.25 Å, In–In 3.25 Å and Na–In 3.33 Å.", "Elemental O couldn't be calculated in AM05, so there is no formation energy.", "Magnetism: no moments survive from a start with parallel spins.", "Band gap (AM05): 2.08 eV, indirect, from the zone-boundary point k = (0, 0, 1.5) to Γ. The least direct gap is 2.15 eV, at Γ. Here k is in the reciprocal axes of the conventional cell."]}, "run_times": {"this_calculation": ["VASP, AM05 single point, 2 runs (4 atoms): 16 s (400 k-points) and 17 s (108 k-points, spin-polarised, light settings) on 16 vCPUs.", "The learned potential PET-OMat, finite-difference Hessian to precondition DFT's relaxation (4 atoms): 9 s on 4 vCPUs (AMD EPYC).", "VASP, AM05 relaxation (4 atoms, 108 k-points, 3 steps): 29 s on 16 vCPUs (AMD EPYC).", "VASP, AM05 single point with band energies (4 atoms, 196 k-points, bands at 169 k-points): 28 s on 16 vCPUs (AMD EPYC).", "Together these used 25 vCPU-minutes."]}}